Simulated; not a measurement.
{"formula": "CaAc2B10O19", "space_group": "C2", "property": "relaxed structure and formation energy", "method": {"name": "r²SCAN", "program": "dft", "known_error": "On oxides and halides in our tests, it missed measured formation enthalpies by 0.07 eV per atom and volumes by 1% on average."}, "notes": ["A learned potential took the relaxation's first steps, and DFT finished it. No distortion of lower symmetry was looked for, except any that an order of spins or orbitals brings, so the crystal may be unstable against one.", "The values with spin–orbit coupling rest on a further run, with no atom moved. All the others leave it out.", "The hull is built from a list of measured and predicted phases of these elements, in the same method. Most of those were relaxed by a learned potential and then loosely by DFT, which in a few left the potential's cell as it was.", "A label such as B1 counts that element's sites, in the structure's order.", "The formation energy is relative to fcc Ca, fcc Ac, α-rhombohedral B and O₂ molecules.", "Our list of phases has no other structure of this formula, so none was compared.", "Actinium has no stable isotope, so this crystal is radioactive.", "The gap in r²SCAN is typically 20 to 30% too narrow, by our tests."], "structure": {"cell": {"a": 11.182, "b": 6.637, "c": 9.242, "beta": 91.17}, "sites": [["Ca", "2a", 0, -0.0056, 0], ["Ac", "4c", 0.1657, 0.8008, 0.6395], ["B", "4c", 0.036, 0.4783, 0.3352], ["B", "4c", 0.0619, 0.1112, 0.3723], ["B", "4c", 0.1178, 0.244, 0.7702], ["B", "4c", 0.1698, 0.7921, 0.2891], ["B", "4c", 0.2321, 0.7836, 0.0307], ["O", "2b", 0, 0.0394, 0.5], ["O", "4c", 0.0207, 0.0951, 0.7525], ["O", "4c", 0.0696, 0.6758, 0.3612], ["O", "4c", 0.0738, 0.4481, 0.7253], ["O", "4c", 0.105, 0.324, 0.3858], ["O", "4c", 0.1444, 0.8062, 0.1355], ["O", "4c", 0.1508, 0.2476, 0.9243], ["O", "4c", 0.1712, 0.9912, 0.3593], ["O", "4c", 0.196, 0.8056, 0.8932], ["O", "4c", 0.2192, 0.186, 0.6806]], "relaxed_in": "r²SCAN", "before_relaxation": {"source": "a guess, made by putting other elements into another crystal's structure, and relaxing or resizing it with learned potentials", "space_group": "C2", "cell": {"a": 11.184, "b": 6.638, "c": 9.219, "beta": 91.46}, "sites": [["Ca", "2a", 0, 0, 0], ["Ac", "4c", 0.1664, 0.8014, 0.6419], ["B", "4c", 0.0347, 0.4783, 0.3366], ["B", "4c", 0.0614, 0.1116, 0.372], ["B", "4c", 0.1198, 0.244, 0.769], ["B", "4c", 0.168, 0.7908, 0.2892], ["B", "4c", 0.23, 0.7829, 0.0308], ["O", "2b", 0, 0.0402, 0.5], ["O", "4c", 0.0224, 0.0958, 0.7523], ["O", "4c", 0.0687, 0.6757, 0.3616], ["O", "4c", 0.0765, 0.4475, 0.7207], ["O", "4c", 0.1056, 0.3243, 0.3846], ["O", "4c", 0.1414, 0.8033, 0.1344], ["O", "4c", 0.1529, 0.249, 0.9234], ["O", "4c", 0.1704, 0.9909, 0.3579], ["O", "4c", 0.1954, 0.8041, 0.8921], ["O", "4c", 0.2211, 0.1835, 0.6813]]}}, "values": {"formation_energy_eV_per_atom": -2.942, "energy_above_hull_meV_per_atom": 0, "cohesive_energy_eV_per_atom": 6.85, "band_gap_eV": 6.39, "gap_is_direct": true, "least_direct_gap_eV": 6.39, "density_g_per_cm3": 4.39, "volume_Å3_per_atom": 10.71, "magnetic_order": "none", "formation_energy_with_spin_orbit_eV_per_atom": -2.94, "band_gap_with_spin_orbit_eV": 6.39, "least_direct_gap_with_spin_orbit_eV": 6.39, "dimensions_of_bonding": 3, "is_polar": true, "nearest_neighbours_Å": {"B–O": 1.33, "Ac–O": 2.36, "Ca–O": 2.38}, "neighbours": {"Ca": "8 O at 2.38 to 2.73 Å", "Ac": "10 O at 2.36 to 2.89 Å [1 more O at 3.34 Å]", "B1 and B5": "3 O at 1.33 to 1.40 Å", "B2, B3 and B4": "4 O at 1.45 to 1.53 Å", "O1, O3 and O8": "2 B at 1.38 to 1.53 Å (121 to 142° apart) and 2 Ac at 2.74 to 2.89 Å", "O2": "2 B at 1.47 Å (119° apart), 1 Ca at 2.40 Å and 1 Ac at 2.76 Å", "O4, O5 and O10": "2 B at 1.35 to 1.50 Å (116 to 123° apart) and 1 Ac at 2.58 to 2.68 Å", "O6 and O7": "2 B at 1.39 to 1.46 Å (121 to 123° apart) and 1 Ca at 2.38 to 2.49 Å", "O9": "1 B at 1.33 Å, 1 Ac at 2.36 Å and 1 Ca at 2.73 Å"}, "shortest_distances_of_other_pairs_Å": {"Ca–B": 2.96, "Ac–B": 3.12}, "lowest_mixture_of_other_formulas": [{"formula": "AcB3O6", "space_group": "P2_1/c", "share_of_atoms": 0.469, "formation_energy_eV_per_atom": -3.0, "structure_is_by_analogy": true}, {"formula": "Ca2B6O11", "space_group": "P2_1/c", "share_of_atoms": 0.297, "formation_energy_eV_per_atom": -2.857, "structure_is_from": "the Materials Project"}, {"formula": "AcB5O9", "space_group": "P2_1/c", "share_of_atoms": 0.234, "formation_energy_eV_per_atom": -2.876, "structure_is_by_analogy": true}], "energy_above_that_mixture_meV_per_atom": -13}, "notes_on_the_results": {"notes": ["Through its 8 O, Ca shares edges with 2 Ac and 4 B, and corners with 6 B. Through its 10 O, Ac shares a face with 1 Ac, edges with 1 Ca and 6 B, and corners with 2 Ac and 7 B. Through its 3 to 4 O, each B shares edges with 0 to 1 Ca and 0 to 3 Ac, and corners with 0 to 1 Ca, 0 to 3 Ac and 2 to 4 B (B–O–B 116 to 142°).", "The relaxed crystal is itself among the listed phases, one built by analogy with a form of CaLa₂B₁₀O₁₉.", "No moments survive from a start with parallel spins.", "The band gap is direct, at Γ. The valence bands are as high at the zone-boundary point k = (1, 0, −0.5), to within 0.01 eV. Here k is in the reciprocal axes of the conventional cell."]}, "run_times": {"relaxation_and_ground_state": ["The learned potential PET-MAD, first guess at the structure, which DFT may not use (32 atoms): 18 s on 4 vCPUs (AMD EPYC).", "r²SCAN single point, 2 runs (32 atoms): 19 s (36 k-points, spin-polarised) and 22 s (120 k-points) on 16 vCPUs (AMD EPYC).", "r²SCAN single point (32 atoms, 18 k-points): 17 s on 4 vCPUs (AMD EPYC).", "r²SCAN relaxation (32 atoms, 36 k-points, 8 steps): 76 s on 16 vCPUs (Intel Xeon).", "r²SCAN single point with band energies, 2 runs (32 atoms, 36 k-points): 19 s (bands at 10 k-points) and 20 s (bands at 65 k-points) on 16 vCPUs.", "r²SCAN+SOC single point with band energies (32 atoms, 18 k-points, bands at 9 k-points): 1.7 min on 16 vCPUs (Intel Xeon).", "Together these used 71 vCPU-minutes."]}}